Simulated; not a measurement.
{"formula": "Au14ZnIn", "space_group": "P4/mmm", "property": "Bader charges", "method": {"name": "r²SCAN, with Bader's analysis of the density", "program": "our DFT code", "known_error": "In our tests on over 100 crystals, our DFT code's and VASP's mean charges of an element differed by 0.01 e in the median, and by about 0.3 e at most, in perchlorates, where our DFT code's match a calculation with all the electrons."}, "notes": ["Sites are numbered by element in the order of the structure's list, and are given only where an element's atoms differ by 0.05 e or more.", "A Bader charge is not an oxidation state: in a salt it's usually smaller, and in an alloy it also counts how the atoms share the space.", "Our own script averages the atoms' charges, and gives any maximum of the density on a bond between two like atoms of a non-metal or metalloid to those atoms.", "Electrons between the atoms, as in an electride, count as an atom's unless the density has a maximum there.", "The values leave out spin–orbit coupling."], "values": {"mean_charges_e": {"Au": -0.12, "Zn": 0.71, "In": 0.98}, "charges_of_unlike_sites_e": {"Au1": -0.03, "Au2": -0.04, "Au3": -0.24, "Au4": -0.02, "Au5": -0.14}, "mean_basin_volumes_Å3": {"Au": 18.2, "Zn": 11.8, "In": 14.6}}, "structure": {"cell": {"a": 5.837, "c": 8.234}, "sites": [["Au", "1a", 0, 0, 0], ["Au", "1c", 0.5, 0.5, 0], ["Au", "2e", 0, 0.5, 0.5], ["Au", "2f", 0, 0.5, 0], ["Au", "8r", 0.2465, 0.2465, 0.2534], ["Zn", "1b", 0, 0, 0.5], ["In", "1d", 0.5, 0.5, 0.5]], "relaxed_in": "r²SCAN", "starting_structure": "a calculated one from the Alexandria database"}, "ground_state": {"method": "r²SCAN", "program": "our DFT code", "energy_above_hull_meV_per_atom": 11, "magnetic_order": "none"}, "notes_on_the_results": {"notes": ["The remaining notes are on the crystal's structure and ground state.", "The crystal's relaxation began in space group Amm2 with 16 atoms in the primitive cell, and ended within 0.03 Å of the higher symmetry of space group P4/mmm."]}, "run_times": {"this_property": ["Our DFT code, r²SCAN single point with Bader charges (16 atoms, 864 k-points): 1.9 min on 16 vCPUs (Intel Xeon)."]}}